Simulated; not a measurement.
{"formula": "B8O", "space_group": "Cm", "property": "second-order optical susceptibility", "method": {"name": "r²SCAN perturbation theory to third order, for the electrons at low frequency with the ions held", "program": "The DFT code, with our own scripts for the figures over directions", "known_error": "In our tests on 17 crystals with gaps over 1.5 eV in r²SCAN, a main entry was typically 15% from the one measured with infrared light and at worst 3 times it, in NaNO₂, and small entries were far rougher."}, "notes": ["The response has local fields but no excitons, and keeps r²SCAN's own gap, which is about 2.7 eV on its k-mesh, though a mesh can miss the band edges.", "d is half of χ⁽²⁾, in Voigt's notation with x along a, y along b and z normal to both. Symmetry, and Kleinman's at low frequency, gives the entries that aren't listed, and all change sign in the inverted crystal.", "A powder's d is Kurtz and Perry's root mean square over orientations, which ignores phase matching. The largest d is a size, without its sign.", "Miller's ratio is the powder's d over the cube of the mean linear susceptibility.", "The remaining notes are on the crystal's structure and ground state.", "The gap in r²SCAN is typically 20 to 30% too narrow, by our tests."], "values": {"powder_d_pm_per_V": 4.79, "largest_d_with_pump_and_harmonic_polarised_alike_pm_per_V": 7.94, "light_polarised_for_that_d": "at θ = 16° from z and φ = 180° from x", "d_pm_per_V": {"d33": -7.0, "d32": 5.95, "d12": -2.66, "d13": 2.23, "d11": 1.06, "d31": 0.01}, "refractive_indices_for_light_polarised": {"at θ = 18° from z and φ = 180° from x": 2.5, "along b": 2.528, "at θ = 72° from z and φ = 0° from x": 2.531}, "miller_ratio_pm_per_V": 0.031}, "structure": {"cell": {"a": 8.77, "b": 5.301, "c": 9.117, "beta": 110.2}, "sites": [["B", "2a", 0, 0, 0], ["B", "2a", 0.0739, 0, 0.655], ["B", "2a", 0.2031, 0, 0.9864], ["B", "2a", 0.3724, 0, 0.1438], ["B", "2a", 0.4973, 0, 0.4758], ["B", "2a", 0.5792, 0, 0.1527], ["B", "2a", 0.7053, 0, 0.4829], ["B", "2a", 0.8664, 0, 0.6534], ["B", "4b", 0.0023, 0.2204, 0.2065], ["B", "4b", 0.0751, 0.2609, 0.9216], ["B", "4b", 0.0768, 0.2349, 0.4134], ["B", "4b", 0.2022, 0.1659, 0.8186], ["B", "4b", 0.2068, 0.3305, 0.3138], ["B", "4b", 0.3672, 0.3344, 0.8245], ["B", "4b", 0.3714, 0.1698, 0.3094], ["B", "4b", 0.4949, 0.2373, 0.7179], ["O", "2a", 0.1029, 0, 0.5047], ["O", "2a", 0.4654, 0, 0.6264], ["O", "2a", 0.6107, 0, 0.0067]], "relaxed_in": "r²SCAN", "starting_structure": "a calculated one from the Materials Project"}, "ground_state": {"method": "r²SCAN", "program": "dft", "energy_above_hull_meV_per_atom": 20, "magnetic_order": "none"}, "run_times": {"this_property": ["r²SCAN DFPT Raman tensors and χ⁽²⁾ with their ground state (27 atoms, 75 k-points, further k-points of its own for the field's response): 2.3 min on 16 vCPUs (AMD EPYC)."]}}